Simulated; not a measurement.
{"formula": "SrIrGe2Si", "space_group": "I4mm", "property": "optical response and colour of a metal", "method": {"name": "r²SCAN", "program": "dft", "known_error": "In our tests on 21 metals, its reflectance near 633 nm missed the measured one by 4 percentage points in the median, but by 19 to 28 in copper, TiN and AuAl₂, and in an earlier test by 38 in VN."}, "notes": ["The spectrum is that of independent particles, without local fields or spin–orbit coupling. The free electrons' damping isn't calculated, but taken as 0.1 eV. The transitions between bands are smeared by 0.1 eV, and their lifetimes, which would smooth peaks and dips, are left out.", "A reflectance is a flat surface's at normal incidence, and the colour is that of its mirror reflection in daylight. They and ε are means over polarisations. The film is free-standing and has that mean ε, and the sunlight is AM1.5G. The sphere is far smaller than the wavelength, and a value for a range is a mean over photon energy. The dip is the lowest clear local minimum from 390 to 750 nm, and its place is only rough.", "The lowest plasmon is taken as the first energy at which ε₁ rises through zero with an ε₂ under 2, or under 5 if that zero is sharp. The strongest peak of energy loss can lie far higher. Over 8 eV ε₁ often grazes zero, so the plasmon can be many eV wide, and another zero could have counted. Its energy hasn't been tested against measurement."], "structure": {"cell": {"a": 4.443, "c": 9.923}, "sites": [["Sr", "2a", 0, 0, 0], ["Ir", "2a", 0, 0, 0.3571], ["Ge", "4b", 0, 0.5, 0.2451], ["Si", "2a", 0, 0, 0.59]], "relaxed_in": "r²SCAN", "starting_structure": "a calculated one from the Open Quantum Materials Database"}, "values": {"unscreened_plasma_energy_of_free_electrons_eV": 4.38, "least_unscreened_plasma_energy_over_polarisations_eV": 4.0, "polarisation_of_plasmon_and_onset": "along c", "lowest_plasmon_eV": 15.7, "interband_onset_eV": null, "reflectance_percent": {"450 nm": 41, "550 nm": 54, "633 nm": 64, "650 nm": 65}, "permittivity_at_633_nm": {"ε1": -10, "ε2": 16}, "dip_in_reflectance": {"wavelength_nm": 460, "reflectance_percent": 41}, "interband_ε2": {"0.5 eV": 32, "0.75 eV": 38, "1 eV": 33, "1.25 eV": 39, "1.5 eV": 42, "2 eV": 15, "3 eV": 13, "5 eV": 9.2}, "plasmonic_quality_−ε1/ε2_at_633_nm": 0.63, "colour_CIELAB": {"L*": 79, "a*": 4, "b*": 13, "C*": 14}, "sunlight_absorbed_by_an_opaque_piece_percent": 41, "daylight_through_a_10_nm_film_percent": 34, "width_of_hyperbolic_range_eV": 0.0, "absorption_of_a_small_sphere_in_water_um2_per_um3": {"400 to 700 nm": 19, "700 to 1350 nm": 4.2}, "mean_interband_ε2_from_800_to_2500_nm": 37}, "ground_state": {"method": "r²SCAN", "program": "dft", "energy_above_hull_meV_per_atom": 69, "magnetic_order": "none"}, "notes_on_the_results": {"notes": ["The free electrons' plasma energy is 4.38 eV (4.0 across c and 5.0 along c). The plasmon is given for light polarised along c, where the crystal conducts best. That polarisation's ε₁ first rises through zero at 1.10 eV, but with an ε₂ of 22 that is too damped to count as a plasmon. The lowest zero that is sharp, or has little loss, is the plasmon at 15.70 eV.", "Up to 8 eV, the mean ε₂ of the transitions between bands has local peaks of 44 at 1.4 eV and 14 at 3.2 eV. For light polarised along c, the ε₂ of the transitions between bands is already over 1 at 0.3 eV, the lowest energy that is looked at, so no onset is given. A clear window, in which it stays under 1 just above the plasmon, is looked for only where the plasmon lies under 5 eV.", "At 633 nm, by axis, ε is −14 + 17i across c and −1.8 + 14i along c. Depending on the polarisation, it reflects 71% across c and 51% along c, a contrast of 20 points.", "Between 0.5 and 5 eV, a small sphere of it in water absorbs with its most prominent peak at 2.56 eV, where its cross-section for each volume is 24 μm² per μm³ and ε is −0.87 + 9.5i for the polarisation that absorbs most. By 5 eV that cross-section has risen further, to 56. The sphere's plasmon needs ε₁ near −3.5 and a small ε₂.", "From 4.43 eV to 5.04 eV, ε₁ is negative for one polarisation and positive for another, and that is the widest of several such stretches. But to count as hyperbolic it has to be larger in size than ε₂ in both, and no such range is 0.05 eV wide. Within that stretch it comes nearest at 4.78 eV, where ε is −1.5 + 10i across c and 1.5 + 10i along c."]}, "run_times": {"this_property": ["r²SCAN single point with independent-particle optics (5 atoms, 600 k-points, 70 bands, k·p interpolation between the k-points): 45 s on 4 vCPUs (AMD EPYC)."]}}